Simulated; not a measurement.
{"material": "amorphous Zr₆₄Si₃₆ oxide", "nominal_atomic_percent": {"O": 66.67, "Si": 12.0, "Zr": 21.33}, "how_its_cells_were_made": "The learned potential PET-MAD-S 1.6 cooled 6 melts of about 100 atoms (starting temperature 3700 to 4100 K) at 82 to 90 K/ps, with its pressure corrected to DFT's, to 45% of their starting temperature, and then to 300 K in a few ps. VASP, in r²SCAN+rVV10 without spin, then relaxed each glass's atoms and volume at 0 K. Springs kept the hot anions from pairing. So fast a quench leaves more disorder than a real glass has, and the composition may really crystallise or unmix.", "cell": "Number 6 of 6. One cell's values scatter about the glass's.", "atoms_in_the_cell": {"O": 68, "Si": 12, "Zr": 22}, "structure": {"method": "A learned potential's quench, last relaxed in r²SCAN+rVV10 by our DFT code.", "cubic_cell_side_angstrom": 10.891, "positions_angstrom": {"O": [[6.2, 7.07, 2.34], [0.96, 3.24, 10.48], [0.98, 9.44, 1.07], [6.27, 6.65, 6.11], [10.88, 0.6, 7.51], [7.22, 0.39, 9.01], [8.09, 3.46, 3.76], [10.11, 1.84, 4.72], [5.64, 9.49, 10.6], [10.47, 6.73, 2.24], [10.14, 3.25, 7.22], [9.12, 6.23, 7.2], [9.04, 2.04, 9.79], [10.76, 8.88, 7.54], [7.22, 7.07, 10.81], [5.97, 1.87, 3.19], [0.4, 10.18, 5.16], [3.76, 5.21, 6.32], [8.89, 4.63, 9.39], [6.35, 8.68, 4.15], [0.87, 6.75, 5.85], [4.73, 2.83, 7.82], [9.89, 7.89, 9.97], [4.45, 1.17, 5.69], [8.23, 8.52, 2.1], [7.49, 8.14, 8.12], [8.72, 9.24, 5.47], [3.43, 10.07, 4.15], [1.78, 5.24, 3.08], [1.59, 4.26, 5.63], [0.74, 6.57, 8.65], [4.55, 8.44, 7.93], [3.84, 2.17, 10.07], [2.2, 10.06, 7.0], [6.69, 3.26, 10.06], [1.64, 6.47, 0.67], [2.38, 1.91, 7.81], [10.03, 4.55, 4.97], [4.52, 0.26, 8.27], [10.27, 9.99, 2.83], [5.34, 5.32, 0.69], [6.07, 10.2, 6.67], [2.09, 1.87, 4.79], [1.96, 0.76, 2.38], [1.8, 7.8, 3.19], [7.62, 2.89, 7.67], [8.25, 6.75, 4.09], [4.0, 6.27, 3.46], [5.21, 10.82, 1.96], [1.49, 8.97, 9.53], [6.2, 5.6, 8.75], [3.59, 5.48, 9.03], [9.1, 10.45, 10.83], [7.19, 1.16, 0.72], [3.24, 10.55, 0.12], [3.71, 7.88, 5.49], [5.88, 4.45, 2.99], [3.15, 4.22, 0.4], [3.73, 2.48, 1.97], [3.94, 8.61, 1.63], [7.99, 5.24, 1.51], [6.37, 3.14, 5.5], [10.63, 3.69, 2.46], [3.9, 3.45, 4.21], [7.95, 1.07, 5.79], [1.26, 4.18, 8.24], [1.16, 0.7, 10.25], [7.79, 0.1, 3.06]], "Si": [[8.05, 3.27, 9.2], [0.26, 8.1, 8.91], [6.7, 6.11, 1.1], [7.37, 7.82, 3.23], [0.6, 10.17, 6.8], [8.12, 0.74, 10.33], [1.7, 10.11, 10.65], [1.2, 6.57, 2.21], [6.48, 3.29, 3.88], [4.55, 9.82, 0.8], [3.79, 1.65, 8.55], [6.65, 0.74, 2.18]], "Zr": [[4.49, 8.16, 3.5], [1.34, 9.87, 3.24], [8.68, 2.99, 5.8], [4.94, 4.21, 9.9], [3.99, 9.83, 6.32], [9.3, 5.08, 2.96], [1.81, 5.17, 9.97], [6.14, 9.54, 8.66], [4.0, 4.55, 2.35], [3.67, 1.31, 3.64], [8.15, 6.48, 9.18], [3.32, 3.17, 6.1], [2.49, 6.17, 4.97], [6.25, 1.36, 6.84], [9.2, 10.82, 4.48], [2.3, 2.1, 0.58], [0.09, 5.27, 6.94], [9.78, 8.94, 1.03], [4.87, 6.49, 7.44], [8.02, 7.54, 6.11], [0.41, 2.26, 8.6], [0.58, 3.16, 4.17]]}}, "density": {"method": "The volume that VASP's r²SCAN+rVV10 gave after the learned potential's quench.", "known_error": "It was 4% from the measured density (root mean square) in 45 oxide glasses and dense films.", "g_per_cm3": 4.41}, "thermal_conductivity": {"method": "Calculated by the harmonic theory of Allen and Feldman, in r²SCAN+rVV10 without spin, by our plane-wave PAW DFT code. That relaxed the cell's atoms again at its volume, to 0.003 eV/Å, and found its force constants by perturbation theory, at 500 eV and Γ. They were interpolated to 4×4×4 wavevectors, with the long-ranged forces of the Born charges. A mode's diffusivity sums its couplings to the others by the heat flux, and we gave that sum's delta function a Gaussian's standard deviation of 1.2 meV, which is four spacings of the lower half of the modes. The modes have Bose–Einstein statistics, and the structure is frozen at every temperature. Anharmonicity, the long free paths of sound waves, any electrons' heat and a film's interfaces are left out.", "known_error": "It usually reads low, and it failed its check on films. For about 55 bulk oxide glasses at room temperature, it gave a median 0.8 of the measured value, and 0.65 to 1.1 for eight in ten. About a quarter of those were measured as diffusivities, which we multiplied by our own heat capacities. For 19 oxide and nitride films the median was 0.8 too, but that range was 0.5 to 1.6, and it predicted the changes between one laboratory's films no better than assuming none. In–Zn and In–Ga–Zn oxides read 0.45 to 0.75, and no oxide of Hf or Zr could be checked. Other temperatures are nearly unchecked, and the cold values can be much lower still, as Si₃N₄'s was at 100 K.", "at_300_k_w_per_m_k": 0.864, "along_x_y_and_z_at_300_k_w_per_m_k": [0.811, 0.861, 0.92], "by_temperature_w_per_m_k": {"100 K": 0.418, "150 K": 0.588, "200 K": 0.711, "250 K": 0.799, "300 K": 0.864, "400 K": 0.947, "500 K": 0.996, "600 K": 1.03}}, "dielectric_response": {"method": "Perturbation theory in r²SCAN+rVV10 by our DFT code, on a shifted 2×2×2 mesh, with the ions' part from the harmonic modes at Γ. One soft mode can dominate that part in a cell.", "known_error": "These weren't themselves checked against measurements. In 356 oxide cells both constants were a median 2% above those of a method in VASP, whose static constant erred by about 25% against measured oxides. That one was 1.6 to 1.8 times too high for five of nine films with much La or Zr, and only 0.4 to 0.6 of the four highest measured constants, those of Nb₂O₅, SrTa₂O₆, LaLuO₃ and a bismuth borate.", "electronic_dielectric_constant": 3.77, "static_dielectric_constant": 14.6, "mean_born_charges_e": {"O": -2.24, "Si": 3.62, "Zr": 4.94}}, "run_times": ["r²SCAN+rVV10 relaxation, perturbation theory with a field and Allen–Feldman sums in our DFT code (102 atoms): 493 s on 16 vCPUs (AMD EPYC)."]}